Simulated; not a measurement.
{"material": "amorphous Ge₄₄Sb₁₄Se₂₉Te₁₃", "family": "infrared chalcogenide glasses", "design": {"base": "Ge", "second": "Te", "second_percent": 13, "third": "Se", "third_percent": 29, "fourth": "Sb", "fourth_percent": 14}, "nominal_atomic_percent": {"Ge": 44.0, "Sb": 14.0, "Se": 29.0, "Te": 13.0}, "method": "One cell of this glass, which learned potentials quenched from the melt and DFT then relaxed. One cell's values scatter about the glass's. The melts were cooled under a load, which was chosen to bring six trial glasses near their measured densities. So fast a quench leaves more disorder than a real glass has, and the composition may really crystallise or unmix. VASP then calculated the cells in r²SCAN+rVV10 at one k-point, without spin. A cell counts as relaxed if no force is over 0.15 eV/Å. A learned potential proposes how the ions follow a strain or a field, and directions in which it slides are pinned. That can leave one cell's modulus a fifth too high. The moduli are Voigt's averages, an upper bound. Neighbours are counted within 0.4 Å of the sum of their covalent radii but not across four-membered rings, and their means are over the atoms. The mean bond length averages each kind of bond's median. The formation energy is from the elements' crystals and molecules, whose runs had their own cutoff and k-meshes, with no correction. The electrons' responses are plain r²SCAN's. The spectrum is of independent electrons on a finer mesh, with the empty bands raised by HSE06's shift. Tauc's line is fitted where α is 100,000 to 400,000 per cm. The index is at 1550 nm, from that spectrum alone. The index leaves out the defects' absorption, below the Tauc gap or under 0.25 eV in r²SCAN. A nearly gapless cell's index can be a fifth from the others'.", "check_against_measurements": {"summary": "Against measurements on chalcogenide films and glasses, this method's mean error, and its root-mean-square error in a change, were: density 3% low and 4% (32 cases, and 1 with no value); Young's modulus 14% low and 20% (32 cases); index 7% high and 11% (18 cases); dielectric constant κ 4% high and 24% (8 cases, and 2 with no value); Tauc gap 22% low and 29% (27 cases). Over amorphous materials of all sorts, they were 1% high and 2% for 50 bond lengths, and 1% high and 13% for 53 coordination numbers. Between like materials the Tauc gap did no better than predicting no change. There were too few cases to judge dielectric constant κ. No formation energy or thermal conductivity was compared.", "properties": {"density": {"bar": "met", "least_change_taken_as_resolved": "10%"}, "Young's modulus": {"bar": "missed, with an error in a change of 20%, against a bar of 13% and 44% for predicting no change", "least_change_taken_as_resolved": "22%"}, "refractive index": {"bar": "missed, with an error in a change of 11%, against a bar of 3.5% and 22% for predicting no change", "least_change_taken_as_resolved": "13%"}, "mean bond length": {"bar": "missed, with an error in a change of 2.7% among films, against a bar of 2% and 22% for predicting no change", "least_change_taken_as_resolved": "4%"}, "mean coordination number": {"bar": "missed, with an error in a change of 13% (15% among films), against a bar of 10% and 69% for predicting no change", "least_change_taken_as_resolved": "17%"}}, "failed": {"Tauc gap, between like materials": "an error in a change of 29%, against a bar of 9% and 24% for predicting no change"}}, "atoms_in_the_cell": {"Ge": 44, "Sb": 14, "Se": 29, "Te": 13}, "density_g_per_cm3": 5.121, "youngs_modulus_gpa": 35.318, "mean_coordination": 3.02, "mean_bond_length_angstrom": 2.572, "formation_energy_ev_per_atom": -0.022, "refractive_index": 4.181, "tauc_gap_ev": 0.596, "bulk_modulus_gpa": 23.672, "shear_modulus_gpa": 14.112, "hse06_gap_between_levels_at_gamma_ev": 0.816, "failures": ["It gave no response to a field. Its ε∞ was very uneven or far too large, as a level in the gap can make it, and is left out."], "structure_from_the_learned_potential": {"cubic_cell_side_angstrom": 14.182, "positions_angstrom": {"Ge": [[7.355, 8.699, 8.994], [11.48, 3.271, 8.015], [2.956, 13.633, 3.132], [13.91, 4.772, 3.639], [12.843, 13.057, 10.895], [10.581, 10.366, 4.465], [3.999, 0.986, 7.343], [12.408, 13.639, 6.452], [5.831, 0.045, 12.663], [2.068, 3.957, 11.588], [10.406, 2.273, 4.802], [5.565, 11.796, 8.898], [10.023, 12.731, 3.524], [3.121, 11.732, 6.335], [11.687, 10.72, 8.561], [8.535, 2.593, 3.16], [9.781, 7.065, 13.525], [7.307, 0.66, 2.138], [5.312, 8.284, 12.186], [5.085, 8.172, 9.714], [1.384, 4.046, 8.238], [10.469, 1.214, 11.26], [3.704, 3.032, 4.639], [3.932, 7.853, 6.815], [11.105, 7.92, 1.39], [10.48, 1.068, 8.746], [3.459, 3.393, 7.053], [7.636, 8.79, 6.493], [10.624, 7.083, 9.845], [5.32, 0.062, 9.209], [9.577, 3.86, 1.297], [13.625, 10.93, 2.095], [6.674, 11.783, 12.211], [6.285, 11.131, 2.205], [12.606, 2.505, 3.633], [9.681, 12.366, 9.033], [7.685, 11.015, 9.943], [9.959, 4.554, 13.047], [0.653, 7.8, 1.564], [5.247, 4.439, 3.342], [4.074, 5.951, 9.382], [4.181, 6.693, 3.456], [10.833, 13.445, 1.233], [2.692, 4.654, 1.039]], "Sb": [[8.255, 6.707, 3.469], [1.493, 6.614, 8.931], [9.836, 14.11, 5.894], [7.838, 1.644, 11.616], [0.026, 0.58, 4.767], [11.482, 1.899, 1.308], [4.968, 1.098, 0.903], [3.259, 8.46, 1.563], [0.857, 6.33, 11.758], [12.481, 2.3, 12.787], [3.409, 10.318, 9.802], [0.12, 9.223, 13.534], [8.14, 11.189, 0.137], [3.384, 6.782, 13.366]], "Se": [[12.844, 0.257, 8.826], [9.975, 4.049, 6.376], [5.249, 4.867, 7.584], [7.289, 1.443, 9.101], [10.467, 12.916, 11.462], [1.076, 2.498, 9.997], [10.551, 5.518, 2.822], [13.047, 13.029, 3.037], [4.582, 10.584, 12.54], [5.5, 11.794, 6.512], [8.305, 6.616, 9.634], [13.891, 0.004, 12.652], [1.363, 11.106, 0.677], [2.282, 9.742, 7.324], [9.239, 9.082, 2.6], [7.211, 3.979, 4.62], [8.769, 10.832, 6.143], [8.576, 14.093, 0.235], [4.624, 0.764, 4.919], [9.066, 7.025, 5.885], [7.422, 12.923, 3.584], [2.53, 11.433, 4.109], [7.753, 4.164, 12.034], [4.048, 0.558, 11.166], [10.974, 8.324, 11.839], [0.001, 5.539, 1.132], [4.384, 4.355, 11.156], [12.826, 11.312, 6.507], [4.462, 12.611, 1.348]], "Te": [[2.259, 6.442, 5.223], [1.974, 13.584, 7.758], [5.513, 8.754, 4.761], [11.94, 4.854, 10.091], [11.821, 8.212, 7.868], [13.761, 3.34, 6.547], [7.318, 8.207, 13.935], [13.702, 10.754, 10.306], [1.963, 2.566, 13.715], [11.87, 10.49, 0.157], [13.71, 8.873, 3.679], [1.681, 2.874, 3.064], [5.714, 4.129, 0.85]]}}, "structure_relaxed_by_dft": {"cubic_cell_side_angstrom": 14.21, "positions_angstrom": {"Ge": [[7.487, 8.644, 9.047], [11.49, 3.375, 8.076], [2.979, 13.541, 3.236], [13.897, 4.839, 3.587], [12.729, 13.119, 10.922], [10.619, 10.465, 4.705], [3.988, 0.95, 7.385], [12.291, 13.752, 6.5], [5.794, 14.188, 12.695], [2.152, 3.83, 11.586], [10.388, 2.444, 4.84], [5.584, 11.729, 8.95], [10.075, 12.872, 3.71], [3.094, 11.694, 6.412], [11.592, 10.716, 8.545], [8.531, 2.712, 3.171], [9.797, 7.048, 13.591], [7.375, 0.69, 2.134], [5.382, 8.329, 12.201], [5.172, 8.154, 9.717], [1.414, 3.98, 8.246], [10.458, 1.268, 11.332], [3.715, 2.925, 4.607], [4.079, 7.849, 6.779], [11.153, 7.897, 1.45], [10.496, 1.17, 8.794], [3.481, 3.379, 7.025], [7.529, 8.955, 6.554], [10.683, 7.081, 9.904], [5.29, 14.174, 9.254], [9.65, 3.947, 1.335], [13.781, 11.096, 1.914], [6.711, 11.806, 12.24], [6.487, 11.057, 2.239], [12.596, 2.601, 3.664], [9.496, 12.28, 8.707], [7.715, 10.964, 10.013], [9.972, 4.524, 13.073], [0.498, 7.75, 1.377], [5.201, 4.449, 3.401], [4.203, 5.899, 9.415], [3.955, 6.609, 3.437], [10.895, 13.456, 1.387], [2.709, 4.54, 0.981]], "Sb": [[8.13, 6.96, 3.476], [1.619, 6.529, 8.99], [9.732, 0.161, 6.006], [7.803, 1.611, 11.742], [14.146, 0.636, 4.84], [11.517, 1.897, 1.325], [4.956, 0.958, 0.935], [3.13, 8.298, 1.472], [1.033, 6.259, 11.819], [12.5, 2.334, 12.815], [3.436, 10.292, 9.875], [0.028, 9.22, 13.366], [8.236, 11.185, 0.096], [3.529, 6.688, 13.334]], "Se": [[12.837, 0.327, 8.857], [10.04, 4.266, 6.437], [5.303, 4.837, 7.536], [7.249, 1.351, 9.213], [10.423, 13.034, 11.528], [1.069, 2.429, 9.998], [10.598, 5.674, 2.822], [13.417, 13.326, 2.676], [4.608, 10.599, 12.609], [5.469, 11.726, 6.553], [8.391, 6.508, 9.731], [13.933, 0.058, 12.562], [1.46, 11.026, 0.428], [2.304, 9.698, 7.444], [9.28, 9.231, 2.563], [7.22, 4.156, 4.623], [8.772, 11.101, 6.403], [8.671, 14.151, 0.264], [4.69, 0.7, 5.001], [9.116, 7.325, 5.804], [7.529, 12.959, 3.598], [2.546, 11.327, 4.181], [7.725, 4.134, 12.16], [3.967, 0.411, 11.213], [10.963, 8.347, 11.897], [13.971, 5.492, 1.089], [4.464, 4.139, 11.041], [12.714, 11.4, 6.455], [4.531, 12.543, 1.502]], "Te": [[2.181, 6.499, 5.382], [1.907, 13.603, 7.732], [5.515, 8.49, 4.518], [12.093, 4.908, 10.159], [11.908, 8.187, 7.919], [13.758, 3.348, 6.567], [7.311, 8.247, 14.038], [13.686, 10.887, 10.194], [2.017, 2.401, 13.712], [11.977, 10.742, 0.044], [13.782, 9.014, 3.512], [1.677, 2.838, 3.003], [5.559, 4.074, 0.884]]}}, "run_times": ["melt and quench on a learned NEP in LAMMPS, and an anneal on PET-MAD-S 1.6, 6 runs (100 atoms): 723 to 1,198 s each on 4 vCPUs (AMD EPYC, Intel Xeon).", "r²SCAN+rVV10 relaxation in VASP, 6 runs (100 atoms): 530 to 1,289 s each on 16 vCPUs (AMD EPYC, Intel Xeon).", "r²SCAN response to a field in VASP, 2 runs (100 atoms): 2,922 to 3,278 s each on 16 vCPUs (AMD EPYC).", "r²SCAN+rVV10 force constants in VASP, 2 runs (100 atoms): 556 to 699 s each on 16 vCPUs (AMD EPYC).", "r²SCAN+rVV10 elastic constants in VASP, 6 runs (100 atoms): 880 to 2,252 s each on 16 vCPUs (AMD EPYC).", "HSE06 levels in VASP, 4 runs (100 atoms): 155 to 243 s each on 16 vCPUs (AMD EPYC).", "r²SCAN optical spectrum in VASP, 4 runs (100 atoms): 369 to 592 s each on 16 vCPUs (AMD EPYC, Intel Xeon).", "r²SCAN response to a field in VASP, with no result, 2 runs: 173 to 3,306 s each on 16 vCPUs (AMD EPYC, Intel Xeon)."]}